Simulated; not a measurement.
{"formula": "NaCaAs", "space_group": "F-43m", "property": "spin–orbit splittings at the band edges", "method": {"name": "r²SCAN with spin–orbit coupling", "program": "dft", "known_error": "In our tests on 11 semiconductors with no atom heavier than tellurium, r²SCAN's split-off energies were typically 5% under the measured ones (in Carrier and Wei, arXiv:cond-mat/0403409), while its gaps are usually too narrow, and its spin splittings have had only one test against measurement (Sakano et al., arXiv:1205.3005)."}, "notes": ["The bands, and so the gap, were made self-consistent with spin–orbit coupling, with no atom moved.", "The remaining notes are on the crystal's structure and ground state.", "The gap in r²SCAN+rVV10 is typically 20 to 30% too narrow, by our tests."], "caution": "The crystal's structure or ground state is in some doubt; see the notes after the results.", "values": {"r²SCAN_gap_without_the_coupling_eV": 2.14, "r²SCAN_gap_with_the_coupling_eV": 2.1, "valence_top_at": "L", "conduction_bottom_at": "X", "valence_spin_splitting_meV": 0, "valence_spin_splitting_coefficient_α_eV_Å": "under 0.05", "conduction_spin_splitting_meV": 0, "conduction_spin_splitting_coefficient_α_eV_Å": "under 0.05"}, "structure": {"cell": {"a": 6.892}, "sites": [["Na", "4a", 0, 0, 0], ["Ca", "4b", 0.5, 0.5, 0.5], ["As", "4c", 0.25, 0.25, 0.25]], "relaxed_in": "r²SCAN+rVV10", "starting_structure": "a calculated one from the Materials Project"}, "ground_state": {"method": "r²SCAN+rVV10", "program": "dft", "energy_above_hull_meV_per_atom": 8, "magnetic_order": "none"}, "notes_on_the_results": {"notes": ["Without the coupling, neither edge is a threefold level that lies clear of the other bands, so no split-off energy is given.", "Spins at the valence edge: the band's two branches lie within 1 meV of each other. Near L they have no splitting that is linear in k, or one with a coefficient under 0.05 eV Å.", "Spins at the conduction edge: the band's two branches lie within 1 meV of each other. Near X they have no splitting that is linear in k, or one with a coefficient under 0.05 eV Å. The fit gives about 0.005, which is too small to be resolved here.", "The remaining notes are on the crystal's structure and ground state.", "The crystal lies 8 meV per atom above another structure of this formula, one from our own calculations in space group Pnma."]}, "run_times": {"this_property": ["r²SCAN single point, 2 runs (3 atoms): 2 s (5×5×5 k-mesh) and 3 s (8×8×8 k-mesh) on 4 vCPUs (AMD EPYC).", "r²SCAN single point with band energies, 3 runs (3 atoms, 5×5×5 k-mesh): from 2 s (bands at 19 k-points) to 4 s (bands at 48 k-points) on 4 vCPUs (AMD EPYC), summing to 9 s.", "r²SCAN+SOC single point with band energies (3 atoms, 5×5×5 k-mesh, with a search for the band edges over many further k-points): 7 s on 4 vCPUs (AMD EPYC).", "Together these used 84 vCPU-seconds."]}}